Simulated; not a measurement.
{"formula": "Ag2BeSnSe4", "space_group": "I-4", "property": "Raman spectrum", "method": {"name": "harmonic modes at Γ, from force constants by displacements in r²SCAN+rVV10, and Born charges and Raman tensors by perturbation theory in r²SCAN, with Placzek's formula for a powder's areas at 532 nm and 300 K, off resonance", "program": "The DFT code, with our own scripts for the modes, their symmetries and their areas", "known_error": "In our tests on 40 insulators, half of 110 measured Raman lines were met within 1.4%, and nine in ten within 7%; the line of largest area was the one that is measured strongest in 8 of 10 crystals (whose spectra we took from memory), and no efficiency was set against a measured one."}, "notes": ["Strongest means of largest area. Widths aren't calculated, and a narrow line may stand taller.", "Stability away from Γ wasn't calculated.", "The values leave out spin–orbit coupling.", "The remaining notes are on the crystal's structure and ground state.", "r²SCAN+rVV10 puts Cu's and Ag's filled d levels too high, so such a compound's gap is typically 0.6 to 1.1 eV too narrow, and can close."], "caution": "Some of these results are doubtful; see the notes after them.", "structure": {"cell": {"a": 5.965, "c": 10.844}, "sites": [["Ag", "2a", 0, 0, 0], ["Ag", "2c", 0, 0.5, 0.25], ["Be", "2b", 0, 0, 0.5], ["Sn", "2d", 0, 0.5, 0.75], ["Se", "8g", 0.2159, 0.227, 0.6127]], "relaxed_in": "r²SCAN+rVV10", "starting_structure": "a calculated one from the Alexandria database"}, "values": {"lines_allowed_by_symmetry": 15, "strongest_line_cm-1": 199, "strongest_line_percent_of_area": 34, "strongest_line_efficiency_1e-9_per_cm_per_sr": 15000, "total_efficiency_1e-9_per_cm_per_sr": 45000, "lines": [{"frequency_cm-1": 23, "symmetry": "E", "area_percent_of_strongest": null, "kinetic_energy_and_motion": "Ag 65%, Se 32%"}, {"frequency_cm-1": 54, "symmetry": "B", "area_percent_of_strongest": 5, "kinetic_energy_and_motion": "Ag 79%, Se 15%"}, {"frequency_cm-1": 58, "symmetry": "B", "area_percent_of_strongest": 4, "kinetic_energy_and_motion": "Ag 55%, Sn 26%, Se 19%"}, {"frequency_cm-1": 83, "symmetry": "E", "area_percent_of_strongest": 31, "kinetic_energy_and_motion": "Ag 39%, Se 30%, Sn 29%"}, {"frequency_cm-1": 139, "symmetry": "E", "area_percent_of_strongest": 44, "kinetic_energy_and_motion": "Se 54%, Ag 35%; stretches Ag–Se"}, {"frequency_cm-1": 148, "symmetry": "B", "area_percent_of_strongest": 10, "kinetic_energy_and_motion": "Se 66%, Ag 23%; stretches Ag–Se"}, {"frequency_cm-1": 154, "symmetry": "A", "area_percent_of_strongest": 2, "kinetic_energy_and_motion": "Se 100%; bends BeSe₄ groups"}, {"frequency_cm-1": 159, "symmetry": "E", "area_percent_of_strongest": 2, "kinetic_energy_and_motion": "Se 70%, Ag 29%; stretches Ag–Se"}, {"frequency_cm-1": 168, "symmetry": "B", "area_percent_of_strongest": 6, "kinetic_energy_and_motion": "Se 84%; bends BeSe₄ groups"}, {"frequency_cm-1": 173, "symmetry": "A", "area_percent_of_strongest": 73, "kinetic_energy_and_motion": "Se 100%; turns BeSe₄ groups"}, {"frequency_cm-1": 199, "symmetry": "A", "area_percent_of_strongest": 100, "kinetic_energy_and_motion": "Se 100%; stretches Be–Se symmetrically"}, {"frequency_cm-1": 230, "symmetry": "E", "area_percent_of_strongest": 9, "kinetic_energy_and_motion": "Se 60%, Sn 40%; stretches Sn–Se"}, {"frequency_cm-1": 234, "symmetry": "B", "area_percent_of_strongest": 4, "kinetic_energy_and_motion": "Se 61%, Sn 39%; stretches Sn–Se"}, {"frequency_cm-1": 434, "symmetry": "B", "area_percent_of_strongest": 2, "kinetic_energy_and_motion": "Be 94%; stretches Be–Se antisymmetrically"}, {"frequency_cm-1": 468, "symmetry": "E", "area_percent_of_strongest": 1, "kinetic_energy_and_motion": "Be 94%; stretches Be–Se antisymmetrically"}], "optical_modes_by_where_symmetry_allows_them": {"Raman": "3A", "Raman and infrared": "6B + 6E"}, "mean_electronic_permittivity": 8.28}, "ground_state": {"method": "r²SCAN+rVV10", "program": "dft", "energy_above_hull_meV_per_atom": 15, "magnetic_order": "none"}, "notes_on_the_results": {"notes": ["Its lines under 50 cm⁻¹ aren't counted among the strongest, in the shares or in the efficiencies. They lie close to the laser's own line, and their areas go nearly as the inverse square of an unsure frequency. As calculated, and in percent of the strongest line above 50 cm⁻¹, the area is 2 at 23 cm⁻¹.", "With a least direct gap of only 0.87 eV in r²SCAN+rVV10, the Raman strengths are rough, and in our test a gap of 1.2 eV gave ZnO the wrong strongest line. They grow fast as a gap narrows, so any error in the gap shows in them, and a laser of 2.33 eV that is near the real gap, or above it, gives other strengths, by resonance.", "Polar modes are given at their transverse frequencies, with only the Raman area that is scattered within about 15 cm⁻¹ of those. Their longitudinal and oblique waves scatter at other frequencies, up to 484 cm⁻¹, and are left out of the lines, the total and the shares."]}, "run_times": {"this_property": ["r²SCAN+rVV10 finite-difference Γ-point phonons with their ground state (8 atoms, 128 k-points): 94 s on 16 vCPUs (AMD EPYC).", "r²SCAN DFPT permittivity and Born charges with their ground state (8 atoms, 128 k-points, 9×9×9 k-mesh for the density and further k-points of its own for the field's response): 70 s on 16 vCPUs (AMD EPYC).", "r²SCAN DFPT Raman tensors and χ⁽²⁾ with their ground state (8 atoms, 4×4×4 k-mesh, 10×10×10 k-mesh for the density and further k-points of its own for the field's response): 11 min on 16 vCPUs (AMD EPYC).", "Together these used 3.6 vCPU-hours."]}}